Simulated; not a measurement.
{"formula": "Ba2ZrS4", "space_group": "I4/mmm", "property": "point defect", "of": {"defect": "F on S's site", "site": ["S", "4e", 0, 0, 0.1636]}, "method": {"name": "r²SCAN+rVV10 supercell at one k-point, searched from several starting structures in PBEsol, corrected for its size, and set against HSE06's band edges", "program": "VASP 6.6.1, with our DFT code for the band edges and the permittivity, and pydefect 0.10.1 for the correction", "known_error": "Twenty donors' levels were 0.15 eV from measured ones on average, but the seven deeper than 0.1 eV were 0.4 off and the worst 1.4; formation energies were 0.5 eV off for Schottky and Frenkel pairs, nearly all in halides, and a like calculation of neutral oxygen vacancies was 0.8 eV off."}, "notes": ["Charges from +1 to −1 were calculated, in a supercell of 56 atoms whose images lie 9.9 Å apart. There, at one mean-value k-point, away from Γ, VASP relaxed eleven defect structures with PBEsol, and then, with r²SCAN+rVV10, the best at each charge that the defect held. A relaxation stops, often at its first step in the second functional, once it is predicted to gain under 4 meV more in the first or 8 meV in the second, and that gain is counted. One that runs out of steps may have up to 50 meV left. The size correction (after Kumagai and Oba) uses a static permittivity of 17 to 47 by axis. Of two sites it is on the one that is lowest at a charge of +1, by 0.04 eV in PBEsol. Its other charges were started only there, and on another site its levels may differ.", "Only the nearest neighbours are listed, so longer bonds may be left out."], "caution": "Some of these results are doubtful; see the notes after them.", "structure": {"cell": {"a": 4.959, "c": 15.761}, "sites": [["Ba", "4e", 0, 0, 0.3582], ["Zr", "2a", 0, 0, 0], ["S", "4c", 0, 0.5, 0], ["S", "4e", 0, 0, 0.1636]], "relaxed_in": "r²SCAN+rVV10", "starting_structure": "a calculated one from the Materials Project"}, "values": {"stable_charges": null, "transition_levels": null, "formation_energy_with_fermi_level_at_valence_band_top_eV": null, "formation_energy_with_fermi_level_in_mid_gap_eV": null}, "ground_state": {"method": "r²SCAN+rVV10", "program": "our DFT code", "energy_above_hull_meV_per_atom": 0, "magnetic_order": "none"}, "notes_on_the_results": {"notes": ["The band edges are HSE06's, by our DFT code, 1.4 eV apart. Aligned by the mean electrostatic potential, HSE06's valence-band top lies 0.35 eV below r²SCAN+rVV10's, and its conduction-band bottom 0.12 eV above r²SCAN+rVV10's, whose gap is 0.89 eV with the supercell's settings. Unless it is said below, a deep level stays put while those edges move, so its depth changes by that edge's shift.", "The defect's levels aren't settled, since the perfect crystal itself gains by the distortion that the defect sets off.", "What follows is what came out all the same, and none of it is settled. Started from the distortion around one of the defect's states, the perfect supercell falls by 0.10 eV in PBEsol, and each state's energy may hold a gain of that kind. As the Fermi level rises through the gap, the defect's charge goes from +1 to 0. (+1/0) is shallow: no deeper state of its electron was found, and a hydrogen-like model with a calculated band mass of 0.29 free-electron masses binds it by under 0.01 eV.", "At a charge of +1, it has 1 Zr at 2.18 Å and 2 Ba at 2.86 to 3.31 Å, where S had 1 Zr at 2.58 Å and 5 Ba at 3.07 to 3.52 Å (of which 3 Ba are now 3.59 to 4.35 Å away), and lies 0.8 Å off the site.", "Formation energy, not settled: −0.44 eV with the Fermi level in mid-gap (−1.12 eV at the valence-band top and 0.24 eV at the conduction-band bottom), under the conditions of growth that favour the defect most, with chemical potentials, counted from the elements at 0 K, of −4.93 eV for F and −2.06 eV for S, in equilibrium with solid BaS from the Materials Project, solid Ba₂ZrF₈ from the Materials Project and solid Ba₃Zr₂S₆ (structure by analogy). Where the energy is below zero, the defect would form until it had moved the Fermi level.", "At a charge of −1 the extra electrons spread widely from each of the search's usual starting structures that settled in PBEsol, whose conduction band lies too low. So three distorted starting structures were relaxed again at a k-point where that band lies 0.94 eV higher. None gave a settled structure with those electrons localised in the gap. A DX centre isn't ruled out.", "The remaining notes are on the crystal's structure and ground state.", "At its size, the gap in r²SCAN+rVV10 is typically 20 to 40% too narrow, by our tests, and can be under half the real one."]}, "run_times": {"this_property": ["Our DFT code, r²SCAN single point, 2 runs (7 atoms): 6 s (75 k-points) and 11 s (243 k-points) on 4 vCPUs (AMD EPYC).", "Our DFT code, r²SCAN single point with band energies, 3 runs (7 atoms, 147 k-points): from 7 s (bands at 4 k-points) to 12 s (bands at 66 k-points) on 4 vCPUs (AMD EPYC), summing to 28 s.", "Our DFT code, HSE06 single point with band energies (7 atoms, 72 k-points, bands at 1 k-point): 32 s on 16 vCPUs (AMD EPYC).", "Our DFT code, r²SCAN DFPT Γ-point phonons, permittivity and Born charges with their ground state (7 atoms, 147 k-points, 1,176-point k-mesh for the density and further k-points of its own for the field's response): 52 s on 16 vCPUs (AMD EPYC).", "Our DFT code, r²SCAN DFPT Γ-point phonons with their ground state (7 atoms, 512 k-points): 44 s on 16 vCPUs (AMD EPYC).", "pydefect, finite-size charge corrections, 11 runs: 2 to 3 s each on 4 vCPUs (AMD EPYC), summing to 31 s.", "Its runs, timed or not, include those on the perfect crystal, and any on an element, but not those behind its hull of competing phases."]}}